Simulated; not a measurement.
{"formula": "Cs5LiSb2", "space_group": "P6_3/mmc", "property": "orbital make-up of the electronic states", "method": {"name": "r²SCAN+rVV10, with Löwdin's projections of the states", "program": "our DFT code", "known_error": "In our tests on 61 crystals, our DFT code and VASP agreed within 0.05 eV on a centre and 1 point on a share nine times in ten, but another choice of orbitals often changes a share by 10 to 60% of itself, and typically moves a centre by 0.1 eV, or by 0.3 for an early metal's d and 0.7 for a metal's p."}, "notes": ["Our DFT code projects the states on free atoms' orbitals, made orthogonal by Löwdin's method, and our own script averages over energy, so counts and shares are approximate.", "A shell's centre is the mean energy of the middle 80% of its filled states, over all its element's atoms, and its marks are the means around their 10% and 90% points. Its count includes its share of the bonds, so a formally empty shell has one too.", "Energies are from the valence-band top, and states are counted down to −17 eV. A shell may have gaps between its marks, so its centre is a mean and needn't be a level. Weight in a distant band can pull a mark far out, and the centre too.", "The shares of the highest filled and the lowest empty state are means over any states that are degenerate with them. Those within 0.3 eV can differ, since a flatter band nearby can outweigh that state.", "The empty d shell of Cs isn't projected on, so the other atoms' shares take in part of that weight.", "These states are calculated without spin–orbit coupling, which would split Cs 5p and Sb 5p.", "The remaining notes are on the crystal's structure and ground state.", "Without spin–orbit coupling, a narrow gap in r²SCAN+rVV10 of a compound of Sb, Te, Hg or Tl can be too wide as well as too narrow."], "caution": "Some of these results are doubtful; see the notes after them.", "structure": {"cell": {"a": 6.551, "c": 21.31}, "sites": [["Cs", "2c", "1/3", "2/3", 0.25], ["Cs", "4e", 0, 0, 0.1384], ["Cs", "4f", "1/3", "2/3", 0.0532], ["Li", "2d", "1/3", "2/3", 0.75], ["Sb", "4f", "1/3", "2/3", 0.627]], "relaxed_in": "r²SCAN+rVV10", "starting_structure": "a calculated one from the Alexandria database"}, "values": {"filled_shells": {"Cs 5p": {"electrons_per_atom": 6.0, "centre_eV": -9.89, "lower_mark_eV": -10.4, "upper_mark_eV": -9.5}, "Sb 5s": {"electrons_per_atom": 1.8, "centre_eV": -7.31, "lower_mark_eV": -7.9, "upper_mark_eV": -7.2}, "Sb 5p": {"electrons_per_atom": 4.8, "centre_eV": -0.51, "lower_mark_eV": -1.0, "upper_mark_eV": -0.1}}, "shares_within_0.3_eV_of_the_valence_band_top_percent": {"Sb 5p": 87, "the rest": 13}, "shares_within_0.3_eV_of_the_conduction_band_bottom_percent": {"Sb 5s": 14, "Sb 5p": 9, "the rest": 77}, "shares_of_the_highest_filled_state_percent": {"Sb 5p": 92, "the rest": 8}, "shares_of_the_lowest_empty_state_percent": {"Sb 5s": 17, "the rest": 83}}, "ground_state": {"method": "r²SCAN+rVV10", "program": "our DFT code", "energy_above_hull_meV_per_atom": 31, "magnetic_order": "none"}, "notes_on_the_results": {"notes": ["The highest energy at which Cs 5p holds most of the states is −9.45 eV, and the next band begins 1.90 eV above that.", "The rest of the states lies in shells that aren't named, such as most elements' outer s, or in no orbital, as between the atoms. At the conduction-band bottom it is so large that the named shells are a poor description. Most metals' empty p shells aren't projected on, so their neighbours' counts and shares take in part of that weight."]}, "run_times": {"this_property": ["Our DFT code, r²SCAN+rVV10 single point with density of states (16 atoms, 75 k-points, 300-point k-mesh for the density of states): 45 s on 16 vCPUs (Intel Xeon)."]}}